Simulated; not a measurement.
{"formula": "Ga4Bi3As", "space_group": "P-43m", "property": "optical response and colour of a metal", "method": {"name": "r²SCAN+rVV10", "program": "dft", "known_error": "In our tests on 21 metals, its reflectance near 633 nm missed the measured one by 4 percentage points in the median, but by 19 to 28 in copper, TiN and AuAl₂, and in an earlier test by 38 in VN."}, "notes": ["The spectrum is that of independent particles, without local fields or spin–orbit coupling. The free electrons' damping isn't calculated, but taken as 0.1 eV. The transitions between bands are smeared by 0.1 eV, and their lifetimes, which would smooth peaks and dips, are left out.", "A reflectance is a flat surface's at normal incidence, and the colour is that of its mirror reflection in daylight. They and ε are means over polarisations. The film is free-standing and has that mean ε, and the sunlight is AM1.5G. The sphere is far smaller than the wavelength, and a value for a range is a mean over photon energy. The dip is the lowest clear local minimum from 390 to 750 nm, and its place is only rough."], "caution": "Some of these results are doubtful; see the notes after them.", "structure": {"cell": {"a": 6.149}, "sites": [["Ga", "4e", 0.2368, 0.2368, 0.2368], ["Bi", "3c", 0, 0.5, 0.5], ["As", "1a", 0, 0, 0]], "relaxed_in": "r²SCAN+rVV10", "starting_structure": "a calculated one from the Open Quantum Materials Database"}, "values": {"unscreened_plasma_energy_of_free_electrons_eV": null, "lowest_plasmon_eV": null, "interband_onset_eV": null, "reflectance_percent": {"450 nm": 40, "550 nm": 40, "633 nm": 40, "650 nm": 40}, "permittivity_at_633_nm": {"ε1": 11, "ε2": 12}, "dip_in_reflectance": {"wavelength_nm": 560, "reflectance_percent": 40}, "interband_ε2": {"0.5 eV": 6.0, "0.75 eV": 7.4, "1 eV": 17, "1.25 eV": 21, "1.5 eV": 16, "2 eV": 12, "3 eV": 14, "5 eV": 9.7}, "colour_CIELAB": {"L*": 70, "a*": 0, "b*": -1, "C*": 1}, "sunlight_absorbed_by_an_opaque_piece_percent": 56, "daylight_through_a_10_nm_film_percent": 33, "absorption_of_a_small_sphere_in_water_um2_per_um3": {"400 to 700 nm": 9.1, "700 to 1350 nm": 4.3}, "mean_interband_ε2_from_800_to_2500_nm": 14}, "ground_state": {"method": "r²SCAN+rVV10", "program": "dft", "energy_above_hull_meV_per_atom": 47, "magnetic_order": "none"}, "notes_on_the_results": {"notes": ["In this method it is a semimetal, whose few free carriers depend on how the Fermi level is smeared. Their plasma energy comes out about 0.7 eV, which is too rough to count as a value, and the plasmon gets none either.", "Up to 8 eV, the mean ε₂ of the transitions between bands has local peaks of 23 at 1.2 eV and 24 at 3.6 eV. It is already over 1 at 0.3 eV, the lowest energy that is looked at, so no onset is given.", "The absorption of a small sphere of it in water has no strong, clear peak between 0.5 and 5 eV, but rises to 53 μm² per μm³ by 5 eV. The sphere's plasmon needs ε₁ near −3.5 and a small ε₂.", "The remaining notes are on the crystal's structure and ground state.", "Spin–orbit coupling takes the ground state's density of states at the Fermi level from 0.03 to 0.06 per eV per atom."]}, "run_times": {"this_property": ["r²SCAN+rVV10 single point with independent-particle optics (8 atoms, 256 k-points, 64 empty bands): 4.1 min on 4 vCPUs (AMD EPYC)."]}}